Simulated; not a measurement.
{"formula": "ZnRuTeO6", "space_group": "P4_2nm", "property": "lattice thermal conductivity", "of": {"temperature_K": 300}, "method": {"name": "the phonons' Boltzmann equation with three-phonon, four-phonon and isotope scattering but none by spins, and wave-like tunnelling between branches, on forces from r²SCAN", "program": "The DFT code, phono3py 4.13 and FourPhonon 1.3, with our own scripts for the force constants", "known_error": "In our test of r²SCAN near 300 K on 44 crystals that are bonded in three dimensions, it lay typically 13% above single crystals' measured values and 50% above polycrystals', and one in ten was off by a factor of 2. None of those was a metal or a magnet, or held hydrogen."}, "notes": ["The conductivity is a mean over directions, for the perfect lattice as it is at 0 K, whether or not that survives to this temperature.", "The force constants were fitted to the forces in 40 randomly displaced supercells, with Born charges found by perturbation theory with PBEsol+U, on the crystal as relaxed in that, with a U of 3.5 eV on Ru.", "The forces are those of the antiferromagnetic state that was calculated, at 0 K. Heat that the spins carry is left out, and so is their scattering of phonons. That scattering would lower the lattice's part, above all where the spins are disordered. In our test at 300 K, MnF₂, MnO and MnTe, and NiO and Fe₂O₃ with a U, came out at 0.7 to 1.4 times their measured conductivities, but Cr₂O₃ at 3.4 times.", "The strongest bonds set the cubic forces' share, which says little of a loosely held atom.", "The carriers' medians are weighted by the heat that each mode carries, and that of the free path needn't be the product of the other two. These medians follow whichever modes still carry the heat, so more scattering can raise them.", "Branches are counted from the lowest at each wavevector.", "The phonons' mesh has 405 wavevectors, and a listed mode's share of the heat is that of all its equivalent wavevectors together. The modes nearest Γ also stand for the longer waves that the mesh misses, so their shares, and those of the lowest frequencies, depend on the mesh.", "Tunnelling between branches is in the conductivity, and is left out of the shares of the heat and of the medians.", "The crystal is taken as perfectly ordered, and any mixing of its elements on one kind of site, as in a solid solution, would usually lower the conductivity, and greatly if their masses differ widely.", "The heat capacity and the diffusivity too are the vibrations' alone.", "Wavevectors q are in the reciprocal axes of the conventional cell.", "The values leave out spin–orbit coupling.", "The remaining notes are on the crystal's structure and ground state.", "The magnetic orders were compared without spin–orbit coupling, which is strong on Ru, and can change which is lowest.", "r²SCAN can choose the wrong magnetic order, or give one to a crystal that really has none."], "caution": "The crystal's structure or ground state is in some doubt; see the notes after the results.", "structure": {"cell": {"a": 4.601, "c": 9.289}, "sites": [["Zn", "2a", 0, 0, 0], ["Ru", "2a", 0, 0, 0.3343], ["Te", "2a", 0, 0, 0.6668], ["O", "4c", 0.1886, 0.1886, 0.4999], ["O", "4c", 0.198, 0.198, 0.8246], ["O", "4c", 0.2016, 0.2016, 0.168]], "relaxed_in": "r²SCAN", "starting_structure": "a calculated one from the Alexandria database"}, "values": {"conductivity_W_per_m_K": 17, "conductivity_by_axis_W_per_m_K": {"a": 16, "b": 16, "c": 19}, "isotopically_pure_conductivity_W_per_m_K": 17, "conductivity_in_100_nm_grains_W_per_m_K": 9.4, "conductivity_by_axis_within_one_100_nm_grain_W_per_m_K": {"a": 9.2, "b": 9.2, "c": 9.8}, "frequency_below_which_heat_is_carried_in_100_nm_grains_cm-1": {"50%": 108, "90%": 222}, "percent_of_heat_by_the_lowest_three_branches_in_100_nm_grains": 57, "lattice_thermal_diffusivity_mm2_per_s": 6.0, "isochoric_heat_capacity_MJ_per_m3_K": 2.82, "heat_carriers": {"median_free_path_nm": 68, "median_speed_km_per_s": 3.7, "median_lifetime_ps": 16, "percent_of_heat_capacity_that_carries_half_the_heat": 1.0}, "frequency_below_which_heat_is_carried_cm-1": {"50%": 80, "90%": 197}, "percent_of_heat_by_frequency_cm-1": {"0 to 50": 21, "50 to 75": 20, "75 to 100": 24, "100 to 125": 13, "125 to 150": 6, "150 to 175": 5, "175 to 200": 2, "200 to 225": 4, "225 to 250": 2, "over 250": 4}, "percent_of_heat_by_branch": {"1": 32, "2": 19, "3": 21, "4": 5, "5": 6, "6": 1, "7 to 54": 17}, "modes_that_carry_the_most_heat": [{"branch": 3, "at": "q = (1/9, 0, 1/5)", "equivalent_wavevectors": 8, "frequency_cm-1": 77, "speed_km_per_s": 7.1, "lifetime_ps": 23, "percent_of_heat": 4.6}, {"branch": 1, "at": "q = (1/9, 0, 0)", "equivalent_wavevectors": 4, "frequency_cm-1": 31, "speed_km_per_s": 3.8, "lifetime_ps": 130, "percent_of_heat": 4.6}, {"branch": 3, "at": "q = (1/9, 0, 0)", "equivalent_wavevectors": 4, "frequency_cm-1": 50, "speed_km_per_s": 6.1, "lifetime_ps": 47, "percent_of_heat": 4.3}, {"branch": 3, "at": "q = (0, 0, 1/5)", "equivalent_wavevectors": 2, "frequency_cm-1": 57, "speed_km_per_s": 7.9, "lifetime_ps": 61, "percent_of_heat": 3.9}, {"branch": 1, "at": "q = (1/9, 0, 1/5)", "equivalent_wavevectors": 8, "frequency_cm-1": 40, "speed_km_per_s": 3.7, "lifetime_ps": 58, "percent_of_heat": 3.0}, {"branch": 1, "at": "q = (1/9, 1/9, 1/5)", "equivalent_wavevectors": 8, "frequency_cm-1": 40, "speed_km_per_s": 3.2, "lifetime_ps": 57, "percent_of_heat": 2.2}, {"branch": 2, "at": "q = (1/9, 0, 1/5)", "equivalent_wavevectors": 8, "frequency_cm-1": 50, "speed_km_per_s": 4.6, "lifetime_ps": 26, "percent_of_heat": 2.1}, {"branch": 1, "at": "q = (2/9, 1/9, 1/5)", "equivalent_wavevectors": 16, "frequency_cm-1": 63, "speed_km_per_s": 3.8, "lifetime_ps": 24, "percent_of_heat": 2.1}], "heat_capacity_weighted_anharmonic_linewidth_percent_of_frequency": 1.0, "cubic_forces_at_classical_thermal_displacements_percent_of_harmonic": 13, "four_phonon_percent_of_heat_carrying_phonons_scattering": 4, "tunnelling_percent_of_conductivity": 2}, "ground_state": {"method": "r²SCAN", "program": "dft", "energy_above_hull_meV_per_atom": 0, "magnetic_order": "antiferromagnetic"}, "notes_on_the_results": {"notes": ["The conductivity would be 5% higher without four-phonon scattering, and 1% higher in the relaxation-time approximation.", "Our own correction for the longest sound waves, which phono3py's mesh samples poorly, gives 14% of the conductivity.", "The grains' walls are taken to scatter every phonon. The conductivity in grains includes 0.38 W/(m K) of tunnelling, which was calculated again with the walls' scattering added to the modes' widths. The values by axis within one grain include tunnelling.", "By the fitted force constants, the lowest optical mode at Γ is 110 cm⁻¹, moving the atoms mostly perpendicular to c, with 46% of its kinetic energy on Te, 35% on Zn and 11% on O; and the lowest mode of the waves that double the cell, at Z, is 66 cm⁻¹, moving the atoms mostly perpendicular to c, with 35% of its kinetic energy on Te, 23% on Zn, 22% on Ru and 20% on O. A mode can be low because its atoms are heavy, so these shares needn't show which atom is held most loosely.", "A separate calculation of its harmonic spectrum, by frozen waves, found no imaginary mode at its own wavevectors.", "The remaining notes are on the crystal's structure and ground state.", "Without a U, the gap in r²SCAN of a compound with moments on an open d shell can be several times too narrow."]}, "run_times": {"this_property": ["Drawing of randomly displaced supercells: 4 s on 4 vCPUs (AMD EPYC).", "r²SCAN single point, 44 runs (spin-polarised): from 34 s (108 atoms, 6 k-points) to 4.7 min (180 atoms, 12 k-points) on 16 vCPUs (AMD EPYC), summing to 60 min.", "PBEsol+U single point, 2 runs (36 atoms, 32 k-points, spin-polarised): 26 to 33 s each on 4 vCPUs (AMD EPYC).", "PBEsol+U single point (36 atoms, 100 k-points, spin-polarised): 18 s on 16 vCPUs (AMD EPYC).", "PBEsol+U search for the lowest filling of the orbitals (36 atoms, 9 k-points, spin-polarised, light settings): 27 s on 4 vCPUs (AMD EPYC).", "PBEsol+U relaxation (36 atoms, 32 k-points, spin-polarised, 7 steps): 20 s on 16 vCPUs (AMD EPYC).", "PBEsol+U single point with band energies, 3 runs (36 atoms, 100 k-points, spin-polarised): from 29 s (bands at 11 k-points) to 45 s (bands at 33 k-points) on 16 vCPUs (AMD EPYC), summing to 1.9 min.", "PBEsol+U DFPT permittivity and Born charges with their ground state (36 atoms, 75 k-points, further k-points of its own for the field's response, spin-polarised): 78 s on 16 vCPUs (AMD EPYC).", "phono3py and FourPhonon, phonon Boltzmann transport with three-phonon scattering and randomly sampled four-phonon processes, after a fit of force constants to given forces (18 atoms, 405 three-phonon q-points): 3.6 min on 16 vCPUs (AMD EPYC).", "Together these used 18 vCPU-hours."]}}